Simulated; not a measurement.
{"formula": "LaYAgGa", "space_group": "F-43m", "property": "plasma frequency and Fermi velocity", "method": {"name": "r²SCAN", "program": "The DFT code and BoltzTraP2 26.3.1", "known_error": "In our tests on 28 metals, its plasma frequencies missed the measured ones by 13% in the median and were mostly too high, most of all in the magnets Fe and FeSn, at 1.7 and 2.6 times the measured."}, "notes": ["BoltzTraP2 interpolated the bands from 1140 irreducible k-points. The sums over the Fermi surface are at 300 K, without spin–orbit coupling. The plasma frequency is Drude's, unscreened. All electrons are taken to have one mean free path λ, which isn't calculated. Correlations that make electrons heavier are left out."], "values": {"plasma_frequency_eV": 2.02, "rms_fermi_velocity_1e5_m_per_s": 2.37, "resistivity_times_mean_free_path_1e-16_ohm_m2": 34.7}, "structure": {"cell": {"a": 7.43}, "sites": [["La", "4a", 0, 0, 0], ["Y", "4b", 0.5, 0.5, 0.5], ["Ag", "4c", 0.25, 0.25, 0.25], ["Ga", "4d", 0.75, 0.75, 0.75]], "relaxed_in": "r²SCAN", "starting_structure": "a calculated one from the Alexandria database"}, "ground_state": {"method": "r²SCAN", "program": "dft", "energy_above_hull_meV_per_atom": 48, "magnetic_order": "none"}, "notes_on_the_results": {"notes": ["On their own k-mesh, these sums have 0.71 states per eV and atom at the Fermi level."]}, "run_times": {"this_property": ["r²SCAN single point with band energies, 8 runs (4 atoms, 432 k-points): from 8 s (bands at 35 k-points) to 26 s (bands at 320 k-points) on 4 vCPUs (AMD EPYC), summing to 2.4 min.", "r²SCAN single point with band energies (4 atoms, 432 k-points, bands at 1,140 k-points): 13 s on 16 vCPUs (AMD EPYC).", "BoltzTraP2, band interpolation and Boltzmann transport, 5 runs (4 atoms, 4 bands): from 6 s (35 irreducible k-points) to 27 s (1,140 irreducible k-points) on 4 vCPUs (AMD EPYC), summing to 55 s.", "Together these used 17 vCPU-minutes."]}}